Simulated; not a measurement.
{"formula": "LaYGe2", "space_group": "Pmc2_1", "property": "plasma frequency and Fermi velocity", "method": {"name": "r²SCAN", "program": "The DFT code and BoltzTraP2 26.3.1", "known_error": "In our tests on 28 metals, its plasma frequencies missed the measured ones by 13% in the median and were mostly too high, most of all in the magnets Fe and FeSn, at 1.7 and 2.6 times the measured."}, "notes": ["BoltzTraP2 interpolated the bands from 184 irreducible k-points. The sums over the Fermi surface are at 300 K, without spin–orbit coupling. The plasma frequency is Drude's, unscreened. All electrons are taken to have one mean free path λ, which isn't calculated. Correlations that make electrons heavier are left out.", "These are the figures of the magnetic order that is given, and can change much with that order."], "caution": "The crystal's structure or ground state is in some doubt; see the notes after the results.", "values": {"plasma_frequency_eV": 3.14, "rms_fermi_velocity_1e5_m_per_s": 4.23, "resistivity_times_mean_free_path_1e-16_ohm_m2": 21.8, "lowest_plasma_frequency_eV": 2.13, "highest_plasma_frequency_eV": 4.43, "resistivity_times_mean_free_path_along_best_axis_1e-16_ohm_m2": 11.3, "resistivity_times_mean_free_path_along_worst_axis_1e-16_ohm_m2": 42.0, "spin_polarisation_of_current_percent": 12}, "structure": {"cell": {"a": 4.051, "b": 5.976, "c": 8.255}, "sites": [["La", "2a", 0, 0.132, 0], ["Y", "2b", 0.5, 0.37, 0.3612], ["Ge", "2a", 0, 0.3934, 0.6402], ["Ge", "2b", 0.5, 0.1223, 0.7173]], "relaxed_in": "r²SCAN", "starting_structure": "a calculated one from the Alexandria database"}, "ground_state": {"method": "r²SCAN", "program": "dft", "energy_above_hull_meV_per_atom": 51, "magnetic_order": "ferromagnetic", "kind_of_order_is_decided_in_this_method": false}, "notes_on_the_results": {"notes": ["The plasma frequency is 4.43 eV along a, 2.35 along b and 2.13 along c, with a root mean square of 3.14.", "The resistivity times λ is 11.3 × 10⁻¹⁶ Ω m² along a, 39.8 along b and 42.0 along c, with a harmonic mean of 21.8.", "The mean plasma frequency is 2.36 eV for the majority spin and 2.08 eV for the minority spin, which add in squares. In these sums the two spins have 0.26 and 0.27 states per eV and atom, with root-mean-square velocities of 4.56 and 3.91 × 10⁵ m/s. With one relaxation time, the current's spin polarisation is 12%, in favour of the majority spin.", "The remaining notes are on the crystal's structure and ground state.", "The magnetic order is undecided, since the lowest states are too close to rank with confidence. DFT often gives a metal weak moments that the real one lacks, so this one's may not be real."]}, "run_times": {"this_property": ["r²SCAN single point with band energies, 3 runs (8 atoms, 432 k-points, spin-polarised): from 25 s (bands at 184 k-points) to 44 s (bands at 84 k-points) on 16 vCPUs, summing to 1.7 min.", "BoltzTraP2, band interpolation and Boltzmann transport, 2 runs (8 atoms): 5 s (10 bands, 84 irreducible k-points) and 5 s (11 bands, 184 irreducible k-points) on 4 vCPUs (AMD EPYC).", "Together these used 28 vCPU-minutes."]}}